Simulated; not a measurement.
{"film": "amorphous In–Ga–Zn oxide (In:Ga:Zn = 5:1:3)", "defect": "one added H", "method": "Plane-wave PAW DFT in VASP 6.6.1, with the potentials In_d, Ga_d_GW, Zn, O and H, at 450 eV, in a periodic amorphous cell of about 72 metal atoms, made self-consistent at the one k-point (¼, ¼, ¼). Each run begins with a rough one in PBEsol, which in a charged cell gives a BRMIX warning, as it starts from neutral atoms. Every run is a single point at a structure that r²SCAN relaxed in our DFT code, in a cell that a learned potential had quenched. A defect's structure is a minimum from a search about one site. It needn't be the lowest there, nor its charge the stable one. The cell has one defect for about 100 O, and a uniform background cancels any charge. Its O are matched to the perfect film's by the least movement, which also names any vacant site, and a distance from the defect is from the nearest of that site and its H. r²SCAN and LAK are meta-GGAs, and HSE06 is a screened hybrid. A shift is a core electron's binding energy, as XPS sees it, less its element's mean in the perfect cell. An initial-state shift has no hole, and is that of the depth of r²SCAN's 1s level, for the metals too. A shift with the hole comes from the cost in total energy of taking an electron from one atom's O 1s, In 3d, Ga 2p or Zn 2p shell and out of the cell, while the valence electrons relax, without spin, and the atoms and the other core electrons are held. That cost less the 1s level's depth is set against its mean over eight O, or two atoms of that metal, drawn at random from the perfect cell, and the difference is added to the initial-state shift. A defect's cell is aligned with the perfect one on the levels of the half of the atoms that lie furthest from the defect. The atoms described are any hydroxyl's O, the nearest metal to any H on metal and, where electrons are trapped, the nearby metal or pair of metals whose spheres gain most s electrons in r²SCAN. Beside an H, those must also match the metals that hold the electrons in our DFT code. If that leaves no O or no metal, the most changed one is added, which is that within 4 Å whose 1s level the defect moves most, up or down. In, Ga and Zn count as bonded to O within 2.65, 2.35 and 2.5 Å, and to H within 2.45, 2.2 and 2.25, and H to O within 1.3.", "film's_making": "The film is modelled by 6 cubic, periodic and stoichiometric cells of 168 atoms, with no surface and no hydrogen of their own. A learned potential cooled each from a melt, at 10 K/ps from 1,900 to 700 K, at no pressure. 2 more of this film's cells were dropped for beginning to crystallise. r²SCAN relaxed the cells to zero pressure, though a cube keeps a shear stress of about 1 GPa, and aged them: it put a vacancy (neutral, and +2) or a proton at each O, or a hydride beside each metal atom, relaxed, undid that and relaxed again, and kept any form that was over 0.04 eV lower with no O–O or metal–metal bond. A wider search can still find lower ones. A sputtered or ALD film isn't made so, and its structure may differ.", "known_errors": "An initial-state shift can have the wrong sign beside a defect: in our first 450 or so defects, r²SCAN's hole added 0.4 to 1.0 eV at a hydroxyl, and took 0.3 to 1.0 eV from a metal with trapped electrons, 0.2 ± 0.1 from a hydride's metal and 0.1 ± 0.2 from an O beside a vacancy. Beside a charged defect that was alone, with no free carriers, the shifts would be roughly 0.2 eV higher for each positive charge and lower for each negative one, which can be 100% of them, and that isn't added. The few drawn atoms leave the zero of the shifts with a hole unsure by about 0.04 eV, or 8% of a shift of 0.5 eV. In five defects' cells, a cutoff of 600 eV or four k-points moved r²SCAN's shifts by at most 0.01 eV, or 2% of their mean size. Between gases, such shifts were within about 5% of those of PySCF with all electrons, though each metal had only two or three gases. No larger cell was tried, and no second code has repeated a film.", "lab_check": "Against hydroxyls' measured O 1s shifts in eight crystalline hydroxides and oxyhydroxides, r²SCAN's were 14% (0.16 eV) off on average, mostly too small, which passes our bar of 25%. LAK's and HSE06's were 12% off. In amorphous InGaZnO₄, ZnGa₂O₄ and ZnAl₂O₄, seven separations of O 1s from a metal's line, less the same in that metal's own oxide, were 92% (0.23 eV) off in r²SCAN, which misses that bar, though the sources themselves scatter by 0.1 to 0.3 eV. The shifts of metal–metal bonds in GaSe and InSe had the right sign and were 33% too small, but are too few for a test. No shift at a vacancy or a hydride was checked.", "series": "XPS shifts: added H atoms in amorphous In–Ga–Zn oxide (In:Ga:Zn = 5:1:3)", "cell": {"name": "cell 3, site 114", "atoms_with_no_defect": "In40 Ga8 Zn24 O96", "side_Å": 12.96, "film's_density_g/cm³": 6.31}, "charge": "−1", "hydrogen_is": "a hydroxyl", "atoms_within_4_Å_of_the_defect_or_described_below,_by_their_numbers_in_this_cell,_xyz_in_Å": "H 168: 0.00 0.00 0.00; O 138: 0.97 -0.04 -0.13; O 127: -1.24 1.43 0.28; In 37: 0.90 2.27 0.10; O 114: -1.08 -0.69 -2.16; O 87: -0.35 -0.50 2.46; In 18: 0.83 -1.60 -1.85; In 4: 1.58 -1.14 1.72; Ga 40: -1.17 1.15 2.16; O 82: 1.31 -2.63 0.20; In 30: -1.28 1.40 -2.37; O 156: 0.49 2.35 -2.02; Zn 66: -1.94 -1.61 2.03; O 115: 0.49 2.32 2.29; O 79: -2.27 -2.60 0.44; In 3: -3.37 0.97 0.13; O 74: -2.98 0.08 1.98; Zn 57: -2.22 -2.34 -1.64; O 73: 1.86 -0.06 -3.34; O 81: -0.52 -3.38 -1.74; In 0: 3.68 1.94 -0.29", "about_this_form": ["This form is a minimum in r²SCAN, but not in HSE06. Relaxing it in HSE06 in our DFT code led to another structure, with a move of 0.6 Å and a formation energy about 0.1 eV lower. All values here, HSE06's included, are at r²SCAN's structure.", "In r²SCAN this form's highest filled level lies over the conduction edge or within 0.3 eV of it, so in a larger cell the band may take its electrons.", "Its H is bonded as at charge +1, and metals nearby trap the two further electrons. Except in Ga-rich films with no In, such forms nearly always lie over their site's form at +1 in HSE06, even with the Fermi level at the conduction edge."], "atoms": [{"line": "O 1s of atom 138", "is": "a hydroxyl's O", "neighbours_(and_how_many_O_each_metal_has)": "In at 2.24 Å (6 O), In at 2.31 Å (5 O), In at 2.33 Å (6 O); H at 0.982 Å", "from_the_defect_Å": 0.98, "in_the_perfect_film": "In at 2.05 Å (5 O), In at 2.06 Å (5 O), In at 2.19 Å (6 O)", "moved_from_there_Å": 1.75, "initial-state_shift_in_r²SCAN_eV": 0.65, "of_which_the_change_from_the_perfect_film_eV": 0.69, "shift_with_the_hole_eV": {"r²SCAN": 1.06, "LAK": 1.2, "HSE06": 1.05}}, {"line": "In 3d of atom 0", "is": "a metal with a share of the trapped electrons", "neighbours": "O at 2.11, 2.23, 2.27 and 2.43 Å; nearest metal In at 2.82 Å", "from_the_defect_Å": 4.17, "in_the_perfect_film": "O at 2.05, 2.08, 2.16, 2.16 and 2.23 Å; nearest metal In at 3.13 Å", "moved_from_there_Å": 0.32, "s_electrons_gained_in_r²SCAN": 0.18, "initial-state_shift_in_r²SCAN_eV": 0.17, "of_which_the_change_from_the_perfect_film_eV": 0.01, "shift_with_the_hole_eV": {"r²SCAN": -0.43, "LAK": -0.44, "HSE06": -0.48}}], "other_atoms_within_4_Å": {"columns": "the atom (and its neighbours), its distance from the defect in Å, its initial-state shift in r²SCAN, and the change in that from the perfect film, in eV", "rows": ["O 127 (In3Ga, was In2Ga) 1.91 -0.20 -0.04", "In 37 (5 O) 2.44 -0.07 0.25", "O 114 (In3Zn) 2.51 -0.11 -0.04", "O 87 (In2GaZn) 2.54 -0.02 0.01", "In 18 (6 O) 2.58 0.51 0.17", "In 4 (6 O) 2.60 0.20 0.23", "Ga 40 (5 O) 2.71 0.27 0.06", "O 82 (In4, was In3) 2.95 -0.27 -0.01", "In 30 (6 O, was 5 O) 3.03 0.08 -0.07", "O 156 (In3) 3.13 -0.29 -0.25", "Zn 66 (4 O) 3.24 -0.16 -0.02", "O 115 (In2Ga2) 3.30 0.39 0.07", "O 79 (In2Zn2) 3.48 0.10 -0.15", "In 3 (5 O) 3.51 -0.12 0.07", "O 74 (InGaZn2) 3.58 -0.06 0.03", "Zn 57 (5 O) 3.62 -0.12 -0.01", "O 73 (In3Zn) 3.82 0.04 -0.13", "O 81 (In3Zn) 3.84 -0.08 -0.15"]}, "initial-state_shifts_in_r²SCAN_of_the_cell's_95_O_other_than_a_hydroxyl's": {"mean_change_from_the_perfect_film_of_the_10_within_4_Å_eV": -0.06, "greatest_eV": {"here": 0.78, "at_the_same_sites_in_the_perfect_film": 0.79}, "number_over_+0.8_eV": {"here": 0, "at_the_same_sites_in_the_perfect_film": 0}}, "rough_addition_to_the_shifts_beside_the_defect_if_it_were_alone,_with_no_background_or_free_carriers,_as_a_point_charge_in_the_film's_calculated_static_permittivity_eV": -0.18, "mean_seconds_for_one_hole_on_16_vCPUs,_with_the_last_two_starting_from_r²SCAN's_orbitals": {"the start in PBEsol": 246, "r²SCAN": 405, "LAK": 439, "HSE06": 2532}, "run_times": ["r²SCAN ground state, with core levels and field gradients, in VASP, 2 runs (168 to 169 atoms): 543 to 743 s each on 16 vCPUs (AMD EPYC, Intel Xeon).", "single points with a core hole in r²SCAN, then LAK, then HSE06, in VASP, 2 runs (169 atoms): 3,621 to 3,627 s each on 16 vCPUs (AMD EPYC, Intel Xeon).", "LAK ground state, with core levels and field gradients, in VASP (169 atoms): 919 s on 16 vCPUs (AMD EPYC).", "HSE06 ground state, with core levels and field gradients, in VASP (169 atoms): 2,959 s on 16 vCPUs (AMD EPYC)."]}